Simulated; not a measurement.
{"formula": "LaPdSbO6", "space_group": "P-31c", "property": "electric field gradients and quadrupole couplings", "method": {"name": "r²SCAN", "program": "dft", "known_error": "In our tests on 74 crystals, 83 quadrupole couplings of various elements lay typically 10% from the measured ones, and within 25% four times in five, though small ones can be far off."}, "notes": ["The gradients are for atoms at rest. Vzz is the tensor's principal value of largest size. A coupling is the size of eQVzz/h, for the isotope's tabulated quadrupole moment Q (Stone, IAEA, INDC(NDS)-0833, 2021).", "Spin–orbit coupling is left out, which can move the gradients at and beside Sb. In our tests it moved some heavy elements' by next to nothing, and Bi's in Bi₂Se₃ by over half.", "The remaining notes are on the crystal's structure and ground state.", "In our tests on compounds of Rh, Ir, Pd, Pt or Au with oxygen or a halogen, the gap in r²SCAN was typically 30 to 50% narrower than HSE06's, which may itself be too wide."], "values": {"sites": {"La": {"Vzz_1e21_V_per_m2": -12.6, "asymmetry": 0.0, "isotope": "139La", "quadrupole_coupling_size_MHz": 62.7, "highest_NQR_line_MHz": 13.4}, "Pd": {"Vzz_1e21_V_per_m2": null}, "Sb": {"Vzz_1e21_V_per_m2": 4.82, "asymmetry": 0.0, "Vzz_axis": "along c", "isotope": "121Sb", "quadrupole_coupling_size_MHz": 63.3, "highest_NQR_line_MHz": 19.0}, "O": {"Vzz_1e21_V_per_m2": -11.0, "asymmetry": 0.73, "isotope": "17O", "quadrupole_coupling_size_MHz": 6.79, "highest_NQR_line_MHz": 1.88}}}, "structure": {"cell": {"a": 5.232, "c": 10.473}, "sites": [["La", "2b", 0, 0, 0], ["Pd", "2c", "1/3", "2/3", 0.25], ["Sb", "2d", "2/3", "1/3", 0.25], ["O", "12i", 0.0012, 0.3673, 0.6446]], "relaxed_in": "r²SCAN", "starting_structure": "a guess, made by putting other elements into another crystal's structure, and relaxing or resizing it with learned potentials"}, "ground_state": {"method": "r²SCAN", "program": "dft", "energy_above_hull_meV_per_atom": 0, "magnetic_order": "none"}, "notes_on_the_results": {"notes": ["In 10²¹ V/m², Vzz comes out as −0.28 (asymmetry 0.00) at Pd. That isn't given as a value, since it's what is left of large parts that cancel, on which our codes have disagreed.", "By Löwdin's projections, Sb's p orbital along the axis of Vzz holds 0.57 electrons, and the two across it 0.60 each on average. These counts move charge from anions to cations, so they compare only between sites with like neighbours, and to about 0.03 electron. In our tests an imbalance of under 0.2 electron followed the gradient poorly."]}, "run_times": {"this_property": ["r²SCAN single point with electric field gradients (18 atoms, 196 k-points): 18 s on 4 vCPUs (AMD EPYC).", "r²SCAN single point (18 atoms, 196 k-points): 18 s on 4 vCPUs (AMD EPYC).", "Together these used 2.4 vCPU-minutes."]}}